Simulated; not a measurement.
{"material": "amorphous C₅₆H₃₃B₁₁ at 2.242 g/cm³", "nominal_atomic_percent": {"B": 11.0, "C": 56.0, "H": 33.0}, "how_its_cells_were_made": "Learned potentials (NEPs) cooled 6 melts of about 127 atoms (starting temperature 4000 K) at 8.8 to 35 K/ps, at the stated density. Of several coolings of each, the amorphous one of lowest energy was annealed by the learned potential PET-MAD. The amorphous ones were 6 from NEP89. VASP, in r²SCAN+rVV10 without spin, then relaxed each glass's atoms at 0 K. Springs hindered gas molecules from forming while it was hot. The density is an input. So fast a quench leaves far more dangling bonds than a real film has, and the composition may really crystallise or unmix.", "cell": "Number 4 of 6. One cell's values scatter about the glass's.", "atoms_in_the_cell": {"B": 14, "C": 71, "H": 42}, "structure": {"method": "A learned potential's quench, last relaxed in r²SCAN+rVV10 by our DFT code.", "cubic_cell_side_angstrom": 9.186, "positions_angstrom": {"B": [[2.82, 1.73, 6.49], [5.32, 1.85, 3.92], [3.49, 6.2, 0.17], [1.98, 3.01, 0.84], [3.9, 2.4, 8.6], [1.65, 4.56, 1.92], [6.14, 6.86, 3.75], [0.87, 2.02, 2.65], [0.39, 6.92, 4.92], [0.4, 3.81, 1.02], [5.72, 2.56, 6.46], [2.49, 4.79, 8.35], [6.51, 4.83, 7.02], [9.08, 4.74, 3.79]], "C": [[3.76, 8.98, 1.36], [4.81, 2.35, 5.3], [5.5, 5.0, 5.8], [3.83, 1.48, 3.3], [8.8, 2.93, 2.02], [0.74, 0.29, 6.23], [6.65, 4.05, 2.79], [2.92, 8.58, 5.93], [7.65, 3.71, 6.98], [7.91, 1.51, 5.83], [2.94, 5.13, 1.35], [7.19, 2.61, 6.23], [7.25, 1.02, 8.8], [7.48, 6.42, 8.63], [1.09, 6.92, 9.02], [2.51, 3.18, 8.56], [0.21, 8.27, 6.5], [8.11, 3.7, 3.19], [1.38, 4.44, 3.5], [1.67, 0.39, 0.68], [0.07, 7.89, 0.05], [3.38, 1.03, 2.02], [1.64, 2.94, 3.69], [2.13, 1.52, 1.49], [8.72, 7.24, 2.77], [6.39, 0.11, 2.6], [0.69, 7.7, 3.65], [2.12, 7.44, 3.22], [7.99, 5.21, 0.11], [4.63, 7.98, 1.76], [5.87, 8.5, 7.81], [6.66, 1.03, 3.73], [5.12, 3.18, 9.08], [1.05, 7.06, 6.3], [0.67, 5.77, 6.93], [4.79, 6.73, 0.98], [2.44, 7.43, 6.36], [3.51, 2.81, 5.27], [8.39, 5.91, 4.65], [4.39, 8.64, 5.95], [7.34, 0.44, 4.94], [3.14, 2.77, 3.8], [4.78, 7.18, 6.13], [0.01, 4.46, 8.79], [3.82, 1.14, 7.69], [2.08, 0.54, 5.7], [0.4, 9.17, 0.52], [1.06, 5.52, 8.37], [3.69, 5.51, 7.71], [2.66, 8.6, 0.52], [9.16, 1.48, 6.36], [5.78, 7.25, 7.22], [5.47, 8.12, 2.96], [6.99, 8.77, 8.58], [5.11, 5.67, 1.94], [2.4, 7.32, 0.07], [4.94, 0.28, 7.14], [7.68, 6.72, 3.72], [6.37, 5.5, 2.51], [4.71, 4.65, 7.08], [5.43, 3.36, 3.35], [6.55, 6.21, 7.66], [5.24, 6.28, 4.99], [4.16, 3.79, 3.14], [7.87, 7.71, 8.93], [4.01, 4.85, 2.21], [3.47, 6.44, 6.56], [1.85, 2.53, 7.44], [5.29, 3.51, 7.63], [8.83, 3.56, 7.67], [0.48, 2.52, 7.2]], "H": [[8.09, 3.07, 4.09], [5.97, 2.67, 0.32], [1.23, 2.66, 4.67], [2.62, 6.71, 3.84], [5.89, 0.7, 1.84], [3.49, 0.63, 3.91], [8.05, 2.31, 1.54], [0.43, 0.97, 3.06], [4.32, 6.08, 4.42], [3.24, 5.72, 5.74], [8.24, 1.32, 8.49], [8.18, 9.02, 4.6], [5.67, 6.93, 0.37], [7.76, 5.46, 5.41], [8.39, 7.96, 2.05], [7.13, 1.3, 0.65], [8.36, 8.17, 6.79], [1.04, 4.96, 6.3], [6.72, 8.92, 5.49], [7.41, 1.7, 3.32], [8.81, 0.6, 0.93], [6.62, 3.63, 1.78], [3.09, 0.46, 8.12], [6.54, 1.58, 8.24], [2.68, 8.35, 3.32], [4.76, 8.54, 3.68], [1.92, 0.79, 4.65], [7.29, 8.93, 2.12], [5.68, 1.02, 6.67], [3.27, 3.77, 5.73], [0.65, 5.08, 1.42], [4.81, 9.09, 5.07], [8.79, 5.73, 6.88], [4.91, 4.09, 0.43], [7.16, 4.51, 0.21], [5.61, 4.15, 5.14], [2.17, 7.1, 2.19], [9.09, 6.4, 2.18], [8.26, 5.52, 1.1], [2.1, 5.01, 4.09], [7.07, 5.98, 1.86], [0.59, 8.77, 3.8]]}}, "density": {"method": "It's an input.", "g_per_cm3": 2.24}, "pressure": {"method": "The static pressure at that density, in r²SCAN+rVV10 by our DFT code.", "known_error": "It was within 1.5 GPa of VASP's in 19 films. It depends on the quench, and isn't a prediction of a deposited film's stress.", "caution": "Some of these results are doubtful; see the notes after them.", "gpa": 16.3, "notes_on_the_results": {"caution": ["At this density the quenched network is strongly compressed, so the values below aren't those of a film that is free of stress."]}}, "thermal_conductivity": {"method": "Calculated by the harmonic theory of Allen and Feldman, in r²SCAN+rVV10 without spin, by our plane-wave PAW DFT code. That relaxed the cell's atoms again at its volume, to 0.003 eV/Å, and found its force constants by perturbation theory, at 500 eV and the k-point (¼, ¼, ¼). They were interpolated to 4×4×4 wavevectors. The long-ranged forces of the Born charges are left out in this cell, and the levels there are smeared by 0.05 eV. A mode's diffusivity sums its couplings to the others by the heat flux, and we gave that sum's delta function a Gaussian's standard deviation of 2.7 meV, which is four spacings of the lower half of the modes. The modes have Bose–Einstein statistics, and the structure is frozen at every temperature. Anharmonicity, the long free paths of sound waves, any electrons' heat and a film's interfaces are left out.", "known_error": "It failed its check, and can read far too low. For 17 films of silicon nitride, silicon and carbon at room temperature, it gave a median 0.7 of the measured value, and 0.4 to 1.0 for eight in ten. It told them apart no better than one constant does. Hydrogenated silicon came out at a third of the measured value, and a bulk diamond-like carbon at under a tenth. Three carbon films read 0.8 to 1.5 at room temperature, and 0.4 to 0.9 at 100 K.", "cautions": ["Some of these results are doubtful; see the notes after them."], "at_300_k_w_per_m_k": 1.47, "along_x_y_and_z_at_300_k_w_per_m_k": [1.89, 1.58, 0.937], "by_temperature_w_per_m_k": {"100 K": 0.425, "150 K": 0.739, "200 K": 1.02, "250 K": 1.27, "300 K": 1.47, "400 K": 1.77, "500 K": 1.97, "600 K": 2.1}, "notes_on_the_results": {"cautions": ["In this cell, halving or doubling the Gaussian changes the value at 100 K by 18%.", "Its response to a field was very uneven, or off by over 10% by the program's estimate, so it was run again without the field."]}}, "run_times": ["r²SCAN+rVV10 relaxation, perturbation theory with a field and Allen–Feldman sums in our DFT code (127 atoms): 454 s on 16 vCPUs (AMD EPYC).", "r²SCAN+rVV10 relaxation, perturbation theory and Allen–Feldman sums in our DFT code (127 atoms): 389 s on 16 vCPUs (AMD EPYC)."]}